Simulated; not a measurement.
{"formula": "LaTaO4", "space_group": "P2_1/c", "property": "point defect", "of": {"defect": "Cl on O's site", "site": ["O", "4e", 0.4474, 0.083, 0.7894]}, "method": {"name": "r²SCAN supercell at one k-point, searched from several starting structures in PBEsol, corrected for its size, and set against HSE06's band edges", "program": "VASP 6.6.1, with our DFT code for the band edges and the permittivity, and pydefect 0.10.1 for the correction", "known_error": "Twenty donors' levels were 0.15 eV from measured ones on average, but the seven deeper than 0.1 eV were 0.4 off and the worst 1.4; formation energies were 0.5 eV off for Schottky and Frenkel pairs, nearly all in halides, and a like calculation of neutral oxygen vacancies was 0.8 eV off."}, "notes": ["Only the nearest neighbours are listed, so longer bonds may be left out. In such a compound of Ta, HSE06's gap may be too wide as well as too narrow, and the levels' depths err with it. The edges' error also passes into the formation energies of charged states, and of those with a shallow or localised carrier.", "The remaining notes are on the crystal's structure and ground state.", "In a wide-gap oxide of Ti, V, Nb, Ta, Mo or W, the gap in r²SCAN is typically 0 to 15% below the measured edge of absorption, by our tests."], "caution": "Some of these results are doubtful; see the notes after them.", "values": {"host_band_gap_eV": 5.03, "stable_charges": [1, 0], "further_charges_may_be_stable": true, "transition_levels": [{"charges": "+1/0", "above_valence_band_eV": null, "below_conduction_band_eV": null}], "formation_energy_with_fermi_level_at_valence_band_top_eV": {"+1": -2.16, "0": null}, "formation_energy_with_fermi_level_in_mid_gap_eV": 0.35, "growth_for_these_energies": {"favours_the_defect": "most", "chemical_potentials_from_elements_at_0_K_eV": {"Cl": -2.62, "O": -4.41}, "in_equilibrium_with": ["elemental Ta", "solid LaOCl from the Materials Project", "solid La₂Ta₂O₇Cl₂ (structure by analogy)"]}, "unpaired_electrons": {"+1": 0, "0": 1}}, "structure": {"cell": {"a": 7.67, "b": 5.576, "c": 7.822, "beta": 101.4}, "sites": [["La", "4e", 0.1552, 0.2275, 0.4027], ["Ta", "4e", 0.3329, 0.7344, 0.197], ["O", "4e", 0.1183, 0.5171, 0.1686], ["O", "4e", 0.1649, -0.01, 0.1368], ["O", "4e", 0.332, 0.6662, 0.9479], ["O", "4e", 0.4474, 0.083, 0.7894]], "relaxed_in": "r²SCAN", "starting_structure": "a measured one from the Crystallography Open Database"}, "ground_state": {"method": "r²SCAN", "program": "our DFT code", "energy_above_hull_meV_per_atom": 0, "magnetic_order": "none"}, "notes_on_the_results": {"notes": ["Charges from +1 to −1 were calculated, in a supercell of 48 atoms whose images lie 9.5 Å apart. There, at one mean-value k-point, away from Γ, VASP relaxed twelve defect structures with PBEsol, and then, with r²SCAN, the best at each charge that the defect held. A relaxation stops, often at its first step in the second functional, once it is predicted to gain under 4 meV more in the first or 8 meV in the second, and that gain is counted. One that runs out of steps may have up to 50 meV left. The size correction (after Kumagai and Oba) uses a static permittivity of 28 to 120 by axis. Of three sites it is on the one that is lowest at a charge of +1, by 0.23 and 0.26 eV in PBEsol. Its other charges were started only there, and on another site its levels may differ. Of the four sites that O has, only three were calculated.", "Aligned by the mean electrostatic potential, HSE06's valence-band top lies 0.71 eV below r²SCAN's, and its conduction-band bottom 0.35 eV above r²SCAN's, whose gap is 3.97 eV with the supercell's settings. These values leave out spin–orbit coupling, which narrows the ground state's gap by 0.05 eV. Unless it is said below, a deep level stays put while those edges move, so its depth changes by that edge's shift.", "It isn't known whether the defect can turn negative.", "At a charge of +1, it has 2 Ta at 2.43 to 2.50 Å, 3 O at 2.71 to 2.84 Å and 1 La at 2.90 Å, where O had 2 Ta at 1.95 to 2.04 Å, 3 O at 2.58 to 2.86 Å and 1 La at 2.78 Å, and lies 0.4 Å off the site. At a charge of 0 the defect has the localised electron. 51% of its orbital is on one Ta, with 17% in all on two more Ta nearby. The first Ta's 5 bonds to O, of 1.83 to 2.07 Å, change by between −0.01 and +0.08 Å, and its bond to Cl, of 2.50 Å, shortens by 0.02 Å.", "The following capture's numbers are only for information, and aren't settled, since the energy of one of its two charges isn't. At a charge of 0 the defect can capture a hole from the valence-band top, which frees 4.67 eV. The atoms then move, by 2.6 amu^½ Å in mass-weighted distance, and give 0.83 eV to phonons, so the emission peaks at 3.83 eV. Of that relaxation, 0.37 eV is the correction for the cell's size, mostly for the ions' polarisation beyond it. The motion and its forces are only those within the cell. By the forces that set off that motion, the phonons' mean energy is 74 meV, and so the Huang–Rhys factor is 11. That makes the band 0.58 eV wide at half its height in the cold, and 0.62 eV at 300 K. The two states' parabolas cross 4.4 eV up, which is the classical barrier to capture without light. Any error in HSE06's gap passes into these energies.", "At a charge of −1 the extra electrons spread widely from each of the search's usual starting structures that settled in PBEsol, whose conduction band lies too low. So four distorted starting structures were relaxed again at a k-point where that band lies 0.24 eV higher. None gave a settled structure with those electrons localised in the gap. A DX centre isn't ruled out.", "At a charge of 0 the electron is loosely trapped. In our tests such ones came out up to 1.1 eV deeper than in HSE06, so that charge's energy and levels aren't settled.", "These numbers aren't settled, and are only for information. With the Fermi level at the valence-band top, the formation energy came out at 2.50 eV at a charge of 0. A localised carrier's energy is from an orbital of the distorted cell without it, and moves with its band edge from r²SCAN to HSE06. Counted from the valence-band top, the runs put the level (+1/0) at 4.67 eV.", "Cl₂ and O₂ are taken as no richer than at 1000 K and 1 bar, and all else is at 0 K. With the Fermi level less than 2.16 eV above the valence-band top its energy is below zero, so it would form until it had pushed the Fermi level back."]}, "run_times": {"this_property": ["Our DFT code, r²SCAN single point (24 atoms, 32 k-points): 9 s on 4 vCPUs (AMD EPYC 9R45).", "Our DFT code, HSE06 single point with band energies (24 atoms, 18 k-points, bands at 5 k-points): 2.4 min on 16 vCPUs (AMD EPYC).", "Our DFT code, r²SCAN single point with band energies (24 atoms, 54 k-points, bands at 4 k-points): 18 s on 4 vCPUs (Intel Xeon Platinum 8488C).", "Our DFT code, r²SCAN DFPT Γ-point phonons, permittivity and Born charges with their ground state (24 atoms, 32 k-points, further k-points of its own for the field's response): 7.3 min on 4 vCPUs (Intel Xeon Platinum 8488C).", "Our DFT code, r²SCAN DFPT Γ-point phonons with their ground state (24 atoms, 120 k-points): 90 s on 16 vCPUs (AMD EPYC).", "pydefect, finite-size charge corrections, 14 runs: 2 to 3 s each on 4 vCPUs, summing to 31 s.", "Its runs, timed or not, include those on the perfect crystal, and any on an element, but not those behind its hull of competing phases."]}}